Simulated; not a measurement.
{"formula": "Cs2SrP2O6", "space_group": "R-3m", "property": "orbital make-up of the electronic states", "method": {"name": "r²SCAN, with Löwdin's projections of the states", "program": "our DFT code", "known_error": "In our tests on 61 crystals, our DFT code and VASP agreed within 0.05 eV on a centre and 1 point on a share nine times in ten, but another choice of orbitals often changes a share by 10 to 60% of itself, and typically moves a centre by 0.1 eV, or by 0.3 for an early metal's d and 0.7 for a metal's p."}, "notes": ["Our DFT code projects the states on free atoms' orbitals, made orthogonal by Löwdin's method, and our own script averages over energy, so counts and shares are approximate.", "A shell's centre is the mean energy of the middle 80% of its filled states, over all its element's atoms, and its marks are the means around their 10% and 90% points. Its count includes its share of the bonds, so a formally empty shell has one too.", "What a shell has below the lowest energy that is counted, as in the 2s bands of N, O and F, is left out, so its count can be short.", "Energies are from the valence-band top, and states are counted down to −12 eV, or −17 for Cs 5p. A shell may have gaps between its marks, so its centre is a mean and needn't be a level. Weight in a distant band can pull a mark far out, and the centre too.", "The shares of the highest filled and the lowest empty state are means over any states that are degenerate with them. Those within 0.3 eV can differ, since a flatter band nearby can outweigh that state.", "The empty d shell of Sr is projected on for the shares, and not for the counts.", "The empty d shell of Cs isn't projected on, so the other atoms' shares take in part of that weight.", "The d shell of Sr is wide enough to take in part of the neighbours' states, so its weight in the filled states can be too high.", "These states are calculated without spin–orbit coupling, which would split Cs 5p.", "The remaining notes are on the crystal's structure and ground state.", "The gap in r²SCAN is typically 20 to 30% too narrow, by our tests."], "caution": "Some of these results are doubtful; see the notes after them.", "values": {"filled_shells": {"Cs 5p": {"electrons_per_atom": 5.9, "centre_eV": -6.83, "lower_mark_eV": -7.2, "upper_mark_eV": -5.5}, "P 3p": {"electrons_per_atom": 1.5, "centre_eV": -5.1, "lower_mark_eV": -8.7, "upper_mark_eV": -1.8}, "O 2p": {"electrons_per_atom": 5.1, "centre_eV": -2.69, "lower_mark_eV": -5.8, "upper_mark_eV": -0.8}}, "shares_within_0.3_eV_of_the_valence_band_top_percent": {"O 2p": 68, "P 3p": 10, "Sr 4d": 3, "the rest": 18}, "shares_within_0.3_eV_of_the_conduction_band_bottom_percent": {"Sr 4d": 16, "P 3p": 9, "O 2p": 3, "the rest": 72}, "shares_of_the_highest_filled_state_percent": {"O 2p": 71, "P 3p": 11, "the rest": 17}, "shares_of_the_lowest_empty_state_percent": {"Sr 4d": 14, "P 3p": 10, "O 2p": 2, "the rest": 74}}, "structure": {"cell": {"a": 6.184, "c": 17.592}, "sites": [["Cs", "6c", 0, 0, 0.2292], ["Sr", "3a", 0, 0, 0], ["P", "6c", 0, 0, 0.4373], ["O", "18h", 0.1375, 0.8625, 0.5877]], "relaxed_in": "r²SCAN", "starting_structure": "a calculated one from the Alexandria database"}, "ground_state": {"method": "r²SCAN", "program": "our DFT code", "energy_above_hull_meV_per_atom": 0, "magnetic_order": "none"}, "notes_on_the_results": {"notes": ["The highest energy at which Cs 5p holds most of the states is −6.24 eV, and the next band begins 0.70 eV above that.", "The rest of the states lies in shells that aren't named, such as most elements' outer s, or in no orbital, as between the atoms. At the conduction-band bottom it is so large that the named shells are a poor description. Most metals' empty p shells aren't projected on, so their neighbours' counts and shares take in part of that weight."]}, "run_times": {"this_property": ["Our DFT code, r²SCAN single point with density of states, 2 runs (11 atoms, 5×5×5 k-mesh, 11×11×11 k-mesh for the density of states): 14 to 15 s each on 16 vCPUs (Intel Xeon).", "Of these, the runs added for the analysis of the shells (methods run: r²SCAN) used 3.7 vCPU-minutes.", "Of these, the runs added for the analysis of the band edges (methods run: r²SCAN) used 4.0 vCPU-minutes.", "A calculation may also rest on runs that weren't added for it."]}}